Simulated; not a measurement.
{"formula": "LaZn2", "space_group": "P-62m", "property": "orbital make-up of the electronic states", "method": {"name": "r²SCAN, with Löwdin's projections of the states", "program": "our DFT code", "known_error": "In our tests on 61 crystals, our DFT code and VASP agreed within 0.05 eV on a centre and 1 point on a share nine times in ten, but another choice of orbitals often changes a share by 10 to 60% of itself, and typically moves a centre by 0.1 eV, or by 0.3 for an early metal's d and 0.7 for a metal's p."}, "notes": ["Our DFT code projects the states on free atoms' orbitals, made orthogonal by Löwdin's method, and our own script averages over energy, so counts and shares are approximate.", "A shell's centre is the mean energy of the middle 80% of its filled states, over all its element's atoms, and its marks are the means around their 10% and 90% points. Its count includes its share of the bonds, so a formally empty shell has one too.", "In our tests against measurement (in arXiv:1505.05245 and arXiv:2007.11150), r²SCAN put the d states of Zn and Cd 1.6 to 3.2 eV too high.", "Energies are from the Fermi level, and states are counted down to −12 eV, or −17 for La 5d and Zn 3d. A shell may have gaps between its marks, so its centre is a mean and needn't be a level. Weight in a distant band can pull a mark far out, and the centre too.", "Densities of states are of both spins, and are converged to about 5%, except beside narrow peaks and in dips. Those at the Fermi level are averaged over about 0.1 eV, so beside a steep edge they take in its tail.", "The rest of the states lies in shells that aren't named, such as most elements' outer s, or in no orbital, as between the atoms. Most metals' empty p shells aren't projected on, so their neighbours' counts and shares take in part of that weight.", "The d shell of La is wide enough to take in part of the neighbours' states, so its weight in the filled states and at the Fermi level can be too high.", "The f shell of La is empty in the free atom, so its count is mixed in from other states, and its weight in the filled states and at the Fermi level depends much on the projection."], "caution": "The crystal's structure or ground state is in some doubt; see the notes after the results.", "structure": {"cell": {"a": 7.123, "c": 4.504}, "sites": [["La", "3f", 0.4271, 0, 0], ["Zn", "1a", 0, 0, 0], ["Zn", "2d", "1/3", "2/3", 0.5], ["Zn", "3g", 0.7744, 0, 0.5]], "relaxed_in": "r²SCAN", "starting_structure": "a calculated one from the Alexandria database"}, "values": {"filled_shells": {"La 5d": {"electrons_per_atom": 2.9, "centre_eV": -1.69, "lower_mark_eV": -5.3, "upper_mark_eV": -0.2}, "La 4f": {"electrons_per_atom": 0.2, "centre_eV": -1.02, "lower_mark_eV": -4.5, "upper_mark_eV": -0.1}, "Zn 3d": {"electrons_per_atom": 9.9, "centre_eV": -7.2, "lower_mark_eV": -7.5, "upper_mark_eV": -6.9}}, "states_at_the_fermi_level_per_eV_per_atom": 0.58, "mean_states_per_eV_per_atom_in_ranges_from_the_fermi_level": {"−1.5 to 0 eV": 0.67, "−0.3 to 0 eV": 0.83, "0 to 0.3 eV": 0.52, "0 to 1.5 eV": 0.56}, "shares_at_the_fermi_level_percent": {"La 5d": 59, "La 4f": 6, "Zn 3d": 1, "the rest": 34}, "states_at_the_fermi_level_per_eV_per_atom_of_its_element": {"La 5d": 1.03, "La 4f": 0.1, "Zn 3d": 0.009}}, "ground_state": {"method": "r²SCAN", "program": "our DFT code", "energy_above_hull_meV_per_atom": 64, "magnetic_order": "none"}, "notes_on_the_results": {"notes": ["Within 1.5 eV of the Fermi level the density of states, per eV and atom and averaged over about 0.1 eV, is highest (0.99) at −0.85 eV. It stays above half of that from −1.08 to +0.53 eV. Within 1.5 eV of the Fermi level it is lowest (0.27) at the lower end of that range.", "The remaining notes are on the crystal's structure and ground state.", "The crystal lies 64 meV per atom above another structure of this formula, one from the Materials Project in space group Imma."]}, "run_times": {"this_property": ["Our DFT code, r²SCAN single point with density of states (9 atoms, 288 k-points, 1,815-point k-mesh for the density of states): 47 s on 16 vCPUs (Intel Xeon)."]}}